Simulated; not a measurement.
{"formula": "Mn0.25Co0.75B", "space_group": "Pnma", "property": "random alloy", "of": {"alloy": "Mn1-xCoxB", "x": 0.75}, "method": {"name": "r²SCAN on a special quasirandom cell of 64 atoms, at 0 K and without the entropy of mixing", "program": "The DFT code, and icet 4.0 for the arrangement", "known_error": "We have no test on such alloys, and in our tests on eight alloys of two metals, the mixing energy missed the measured or fitted one by 17 meV per atom on average, and by 48 in Cu–Au."}, "notes": ["The cell's spins were started in the ferromagnetic order that was found for MnB. No other start was tried, so a lower state may exist, and a real alloy's spins may be disordered. The mixing energy is taken from each end member's own lowest state, which for CoB has no moments.", "In our tests on metals, r²SCAN made strong magnets' moments 14% too large on average, and gave moments to many that have no magnetic order, which can also shift a mixing energy.", "The distances are means over each shared site's 7 nearest atoms.", "r²SCAN puts the magnetic metals Cr, Fe and Co too low in energy beside many of their compounds, so one that has been made can seem unstable, most of all where that element is among its competing phases. In our tests, the formation energies of CoSb, Co₂P, Zr₂Co, HfCo₂, FeGe, FeSi and Cr₃Si lay about 0.1 to 0.2 eV per atom above measured ones, but those of Pt's alloys with Cr or Fe (CrPt₃, FePt, FePt₃ and Fe₃Pt) lay about as far below."], "values": {"mixing_energy_meV_per_atom": 43.5, "interaction_parameter_eV_per_shared_site": 0.464, "formation_energy_eV_per_atom": -0.289, "net_spin_moment_μB_per_atom": 0.31, "mean_sizes_of_spin_moments_in_atomic_spheres_μB": {"Co": 0.37, "Mn": 2.1}, "density_g_per_cm3": 7.31, "volume_Å3_per_atom": 7.81, "volume_above_vegards_law_percent": 0.8, "mean_nearest_neighbour_distances_Å": {"Mn–B": 2.15, "Co–B": 2.12}}, "structure": {"cell": {"a": 5.312, "b": 2.986, "c": 3.939}, "sites": [[{"Mn": 0.25, "Co": 0.75}, "4c", 0.1782, 0.25, 0.1228], ["B", "4c", 0.0331, 0.25, 0.6209]], "relaxed_in": "r²SCAN", "starting_structure": "one between the relaxed MnB and CoB, both begun in the structure of MnB, which is a measured one from the Crystallography Open Database"}, "ground_state": {"method": "r²SCAN", "program": "dft", "energy_above_hull_meV_per_atom": 43}, "notes_on_the_results": {"notes": ["The mixing energy takes the end members on the cell's own k-points, and would be 43.5 meV per atom with them on their usual meshes. In our tests on small cells of metals, the k-points left errors of up to 4 meV per atom in the mixing energy.", "Of its spins, 6 of the 20 on Co ended against the net moment, and none had turned over.", "The structure is the supercell's average, in MnB's symmetry, and the atoms lie up to 0.09 Å from its sites. A learned potential took the relaxation's first steps, and DFT finished it.", "The formation energy is relative to ferromagnetic fcc Co (lower in r²SCAN than its usual form), antiferromagnetic δ-Mn (lower in r²SCAN than its usual form) and α-rhombohedral B.", "Another structure of this formula, one from OQMD in space group Pm, lies 12 meV per atom above the crystal."]}, "run_times": {"this_property": ["r²SCAN single point, 12 runs (8 atoms): from 6 s (120 k-points, spin-polarised) to 18 s (630 k-points, spin-polarised, light settings) on 4 vCPUs (AMD EPYC), summing to 2.4 min.", "r²SCAN single point, 14 runs (spin-polarised): from 6 s (16 atoms, 350 k-points, light settings) to 17 s (16 atoms, 630 k-points) on 16 vCPUs (AMD EPYC), summing to 2.1 min.", "r²SCAN relaxation, 4 runs (spin-polarised): from 8 s (8 atoms, 540 k-points, 6 steps) to 28 s (16 atoms, 324 k-points, 8 steps) on 16 vCPUs (AMD EPYC), summing to 66 s.", "r²SCAN single point with band energies (8 atoms, 1,296 k-points, bands at 510 k-points, spin-polarised): 13 s on 16 vCPUs (AMD EPYC).", "The learned potential PET-OMat, first guess at the structure, which DFT may not use (8 atoms): 9 s on 4 vCPUs (Intel Xeon).", "r²SCAN single point, 9 runs (8 atoms): from 9 s (756 k-points, light settings) to 39 s (1,680 k-points) on 4 vCPUs (Intel Xeon), summing to 2.8 min.", "r²SCAN single point, 5 runs (spin-polarised): from 7 s (8 atoms, 756 k-points, light settings) to 4.7 min (64 atoms, 210 k-points) on 16 vCPUs, summing to 5.6 min.", "r²SCAN relaxation, 2 runs: 10 s (8 atoms, 600 k-points, 12 steps) and 9.8 min (64 atoms, 108 k-points, spin-polarised, 7 steps) on 16 vCPUs.", "r²SCAN single point with band energies, 2 runs (8 atoms, 756 k-points): 7 s (bands at 550 k-points) and 17 s (bands at 1,797 k-points) on 16 vCPUs.", "r²SCAN single point with band energies (8 atoms, 756 k-points, bands at 14 k-points): 9 s on 4 vCPUs (Intel Xeon).", "The learned potential PET-OMat, relaxations of the shaken end members, with the choice of their supercell (64 atoms): 16 s on 4 vCPUs (Intel Xeon).", "icet and the learned potential PET-OMat, search for a special quasirandom structure, and its relaxation to start DFT from (64 atoms): 25 s on 4 vCPUs (Intel Xeon).", "Together these used 5.6 vCPU-hours.", "Its runs, timed or not, include those on its pure end members."]}}